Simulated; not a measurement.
{"formula": "CsAs4O6I", "space_group": "P6/mmm", "property": "refractive index and optical absorption", "method": {"name": "r²SCAN+rVV10 by independent particles, moved to HSE06's gap, without excitons, local fields, phonons or spin–orbit coupling", "program": "dft", "known_error": "In our tests on 54 crystals with direct gaps over 1.2 eV, it missed the refractive index measured below the gap by 3% on average, while Abbe numbers were about a quarter too high, and absorption near the edge was often only half the measured."}, "notes": ["Local fields would lower the index and the absorption most for light polarised perpendicular to its layers. In our tests on four layered semiconductors, that index less the one within the layers was 0.2 to 0.6 too high, so a large birefringence may be half the real one, and a small one many times too small or of the wrong sign. If p, d or f levels of I form a band edge, spin–orbit coupling mixes them, which can brighten a weak or forbidden transition, though not one that parity forbids.", "The onsets share the error of HSE06's gap. In our tests on 150 semiconductors to which it gave 1 to 4 eV, HSE06 missed the measured gap by 0.3 eV on average, and was up to about 1 eV too narrow in ionic ones.", "The remaining notes are on the crystal's structure and ground state.", "The gap in r²SCAN+rVV10 is typically 20 to 30% too narrow, by our tests."], "caution": "Some of these results are doubtful; see the notes after them.", "values": {"refractive_index_at_long_wavelengths": 2.03, "electronic_permittivity": 4.13, "refractive_index_at_589_nm": 2.1, "refractive_index_at_589_nm_by_polarisation": {"across c": 2.16, "along c": 1.98}, "birefringence_at_long_wavelengths": 0.15, "birefringence_at_589_nm": 0.174, "abbe_number": 20, "onset_of_direct_absorption_at_1_per_μm_eV": 4.28, "onset_above_band_gap_eV": 0.67, "onset_of_direct_absorption_at_10_per_μm_eV": 4.37, "direct_absorption_at_589_nm_per_μm": 0, "efficiency_of_an_ideal_solar_cell_0.5_μm_thick_by_direct_absorption_percent": 0.0}, "structure": {"cell": {"a": 5.3, "c": 9.621}, "sites": [["Cs", "1a", 0, 0, 0], ["As", "4h", "1/3", "2/3", 0.2981], ["O", "6i", 0.5, 0, 0.1973], ["I", "1b", 0, 0, 0.5]], "relaxed_in": "r²SCAN+rVV10", "starting_structure": "a calculated one, made by putting other elements into a structure from the Materials Project or the Crystallography Open Database and relaxing it with the learned potential PET-OMat"}, "ground_state": {"method": "r²SCAN+rVV10", "program": "dft", "energy_above_hull_meV_per_atom": 0, "magnetic_order": "none"}, "notes_on_the_results": {"notes": ["Every transition is moved up by 0.65 eV, which makes the least direct gap 4.20 eV, as in HSE06. The band gap in HSE06 is 3.60 eV, and without phonons nothing is absorbed between the two.", "The transition across r²SCAN+rVV10's least direct gap, at Γ, is weak: its Kane energy 2|p|²/m is 0.82 eV, as a mean over polarisations (0.00 across c and 2.5 along c). The first transition at that point whose mean Kane energy is 1 eV or more lies 0.98 eV higher.", "The polarisations' onsets lie close together: their spread, from where one reaches 1 per μm to where all do, is 0.04 eV.", "Up to 11 eV, the mean ε₂, smoothed by 0.1 eV, has peaks of 3.1 at 4.6 eV, 7.9 at 5.5 eV, 6.2 at 7.0 eV and 2.9 at 9.5 eV.", "Spin–orbit coupling, which is left out, narrows the least direct gap by 0.08 eV, and may move the onsets by as much."]}, "run_times": {"this_property": ["HSE06 single point with band energies (12 atoms, 75 k-points, bands at 4 k-points): 22 s on 16 vCPUs (AMD EPYC).", "r²SCAN+rVV10 single point with independent-particle optics (12 atoms, 81 k-points, 107 bands, k·p interpolation between the k-points): 33 s on 4 vCPUs (AMD EPYC).", "r²SCAN+rVV10 single point with independent-particle optics (12 atoms, 81 k-points, 1 k-point for the optics, 25 empty bands): 18 s on 4 vCPUs (AMD EPYC).", "Together these used 9.3 vCPU-minutes."]}}